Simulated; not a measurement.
{"formula": "Tl2BiP2S7", "space_group": "C2/c", "property": "relaxed structure and ground state", "method": {"name": "vdW-DF3-opt2", "program": "VASP 6.6.1", "in_general": "The crystal is relaxed with density functional theory in VASP, a plane-wave PAW code, using vdW-DF3-opt2, a nonlocal van der Waals functional, with spin. DFT starts from a learned potential's guess (PET-MAD or PET-OMat) where that lies near the starting structure, and from the starting structure too where the guess goes far. A few collinear magnetic orders are tried wherever a moment survives, and the relaxation keeps the starting symmetry unless such an order lowers it. All this is at 0 K, for perfectly ordered crystals, without zero-point energy, spin–orbit coupling or a Hubbard U. VASP gives the energies, forces and stresses, and our own optimiser moves the atoms and the cell, with the stress corrected for the finite cutoff.", "caveats": ["Spin–orbit coupling, which is left out, may narrow this gap. In our tests on 266 insulators with bismuth, pooled over methods from PBE and r²SCAN to hybrids and G₀W₀, it took 0.45 eV off the gap in the median, and up to 1.7."]}, "structure": {"cell": {"a": 23.047, "b": 6.684, "c": 18.383, "beta": 121.02}, "sites": [["Tl", "8f", 0.0086, 0.0288, 0.3811], ["Tl", "8f", 0.1802, 0.4925, 0.525], ["Bi", "8f", 0.161, 0.452, 0.7439], ["P", "8f", 0.0489, 0.4759, 0.8116], ["P", "8f", 0.163, 0.0096, 0.1345], ["S", "8f", 0.0242, 0.4784, 0.9011], ["S", "8f", 0.0983, 0.22, 0.8105], ["S", "8f", 0.0978, 0.2286, 0.5831], ["S", "8f", 0.1018, 0.2794, 0.3094], ["S", "8f", 0.1042, 0.2612, 0.0995], ["S", "8f", 0.2183, 0.0293, 0.7659], ["S", "8f", 0.2289, 0.0152, 0.0898]], "relaxed_in": "vdW-DF3-opt2", "starting_structure": "a measured one from the Crystallography Open Database", "before_relaxation": {"space_group": "C2/c", "cell": {"a": 22.964, "b": 6.694, "c": 18.472, "beta": 121.2}, "sites": [["Tl", "8f", 0.011, 0.0234, 0.3864], ["Tl", "8f", 0.1819, 0.4988, 0.5269], ["Bi", "8f", 0.1605, 0.4558, 0.7454], ["P", "8f", 0.0488, 0.4824, 0.8112], ["P", "8f", 0.1624, 0.0021, 0.1348], ["S", "8f", 0.0242, 0.4837, 0.8996], ["S", "8f", 0.0985, 0.2295, 0.8104], ["S", "8f", 0.0986, 0.2356, 0.5827], ["S", "8f", 0.1015, 0.2754, 0.3088], ["S", "8f", 0.1048, 0.252, 0.0982], ["S", "8f", 0.2168, 0.0349, 0.7642], ["S", "8f", 0.2305, 0.0085, 0.0931]]}}, "values": {"volume_Å3_per_atom": 25.28, "density_g_per_cm3": 4.95, "formation_energy_eV_per_atom": -0.407, "band_gap_eV": 1.9, "least_direct_gap_eV": 1.97, "magnetic_order": "none"}, "measured": ["Measured at 175 K: a = 22.964 Å, b = 6.694 Å, c = 18.472 Å and β = 121.20° (McGuire et al., Chemistry of Materials, 2005; COD 4000519). The relaxed volume is 0.1% smaller. In the measured cell, the relaxed fractional coordinates put every atom within 0.10 Å of its measured place."], "notes_on_the_results": {"notes": ["Relaxed Tl₂BiP₂S₇: space group C2/c, 48 atoms in the primitive cell, 25.28 Å³ per atom, 4.95 g/cm³", "Neighbours: Tl1 has 9 S at 3.20 to 3.52 Å [1 more S at 3.95 Å]. Tl2 has 8 S at 3.12 to 3.69 Å [1 more S at 3.89 Å]. Bi has 7 S at 2.80 to 3.06 Å. P1 has 3 S (1 at 2.00, 1 at 2.05 and 1 at 2.06 Å) and 1 P at 2.23 Å. P2 has 4 S at 2.04 to 2.09 Å. S1 has 1 P at 2.00 Å and 3 Tl (1 at 3.12, 1 at 3.31 and 1 at 3.41 Å). S2 and S5 have 1 P at 2.04 to 2.06 Å, 1 Bi at 2.80 to 2.97 Å and 2 Tl at 3.18 to 3.51 Å. S3, S4 and S7 have 1 P at 2.05 to 2.07 Å, 1 Bi at 2.80 to 2.94 Å and 3 Tl at 3.15 to 3.69 Å. S6 has 1 P at 2.09 Å, 2 Bi at 2.92 and 3.06 Å and 1 Tl at 3.32 Å. The shortest Bi–P distance is 3.40 Å and Tl–P 3.51 Å.", "DFT ends in this structure both from the starting structure and from a learned potential's guess.", "Formation energy: −0.407 eV per atom, from hcp Tl (space group P6_3/mmc), rhombohedral Bi (space group R-3m), black P (space group Cmce; measured enthalpies usually start from red P or else from white P, which lies higher) and orthorhombic S₈ (space group Fddd).", "Magnetism: no moments survive from a start with parallel spins.", "Band gap (vdW-DF3-opt2): 1.90 eV, indirect, from the zone-boundary point k = (0.5, 0.5, 0) to a point near k = (0.42, 0, −0.5). The least direct gap is 1.97 eV, at the zone-boundary point k = (1, 0, 0). Spin–orbit coupling, which is left out, may narrow this gap. In our tests on 266 insulators with bismuth, pooled over methods from PBE and r²SCAN to hybrids and G₀W₀, it took 0.45 eV off the gap in the median, and up to 1.7. Here k is in the reciprocal axes of the conventional cell."]}, "run_times": {"this_calculation": ["The learned potential PET-MAD, first guess at the structure, which DFT may not use (48 atoms): 35 s on 4 vCPUs (AMD EPYC).", "VASP, vdW-DF3-opt2 single point, 2 runs (48 atoms, 5 k-points, spin-polarised, light settings): 4.3 to 4.6 min each on 32 vCPUs.", "The learned potential PET-OMat, finite-difference Hessian to precondition DFT's relaxation, 3 runs (48 atoms): 13 to 18 s each on 4 vCPUs (Intel Xeon), summing to 48 s.", "VASP, vdW-DF3-opt2 relaxation, 3 runs (48 atoms): from 6.2 min (3 k-points, 4 steps) to 23 min (5 k-points, 7 steps) on 32 vCPUs, summing to 49 min.", "VASP, vdW-DF3-opt2 single point with band energies (48 atoms, 10 k-points, bands at 74 k-points): 45 min on 32 vCPUs (AMD EPYC).", "Together these used 55 vCPU-hours."]}}